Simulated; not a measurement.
{"formula": "NbNi2Zn2", "space_group": "Cmmm", "property": "Bader charges", "method": {"name": "r²SCAN, with Bader's analysis of the density", "program": "our DFT code", "known_error": "In our tests on over 100 crystals, our DFT code's and VASP's mean charges of an element differed by 0.01 e in the median, and by about 0.3 e at most, in perchlorates, where our DFT code's match a calculation with all the electrons."}, "notes": ["A Bader charge is not an oxidation state: in a salt it's usually smaller, and in an alloy it also counts how the atoms share the space.", "Our own script averages the atoms' charges, and gives any maximum of the density on a bond between two like atoms of a non-metal or metalloid to those atoms.", "Electrons between the atoms, as in an electride, count as an atom's unless the density has a maximum there."], "structure": {"cell": {"a": 2.695, "b": 18.362, "c": 2.744}, "sites": [["Nb", "2a", 0, 0, 0], ["Ni", "4j", 0, 0.3982, 0.5], ["Zn", "4i", 0, 0.1874, 0]], "relaxed_in": "r²SCAN", "starting_structure": "a calculated one from the Alexandria database"}, "values": {"mean_charges_e": {"Nb": 0.82, "Ni": -0.53, "Zn": 0.12}, "mean_basin_volumes_Å3": {"Nb": 13.8, "Ni": 13.1, "Zn": 14.0}}, "ground_state": {"method": "r²SCAN", "program": "our DFT code", "energy_above_hull_meV_per_atom": 117, "magnetic_order": "none"}, "run_times": {"this_property": ["Our DFT code, r²SCAN single point with Bader charges (5 atoms, 1,440 k-points): 43 s on 4 vCPUs (Intel Xeon)."]}}